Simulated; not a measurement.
{"formula": "La2O2Te", "space_group": "I4/mmm", "property": "relaxed structure and ground state", "method": {"name": "SCAN", "program": "VASP 6.6.1", "in_general": "The crystal is relaxed with density functional theory in VASP, a plane-wave PAW code, using SCAN, a meta-GGA functional, with spin. DFT starts from a learned potential's guess (PET-MAD or PET-OMat) where that lies near the starting structure, and from the starting structure too where the guess goes far. A few collinear magnetic orders are tried wherever a moment survives, and the relaxation keeps the starting symmetry unless such an order lowers it. All this is at 0 K, for perfectly ordered crystals, without zero-point energy, spin–orbit coupling, a Hubbard U or long-range dispersion forces. VASP gives the energies, forces and stresses, and our own optimiser moves the atoms and the cell, with the stress corrected for the finite cutoff.", "caveats": ["Spin–orbit coupling, which is left out, may narrow this gap. In our tests on 257 tellurides, pooled over methods from PBE and r²SCAN to hybrids and G₀W₀, it took 0.2 eV off the gap in the median, and up to 0.6."]}, "structure": {"cell": {"a": 4.121, "c": 13.126}, "sites": [["La", "4e", 0, 0, 0.3405], ["O", "4d", 0, 0.5, 0.25], ["Te", "2a", 0, 0, 0]], "relaxed_in": "SCAN", "starting_structure": "a measured one from the Crystallography Open Database", "before_relaxation": {"space_group": "I4/mmm", "cell": {"a": 4.123, "c": 13.096}, "sites": [["La", "4e", 0, 0, 0.3417], ["O", "4d", 0, 0.5, 0.25], ["Te", "2a", 0, 0, 0]]}}, "values": {"volume_Å3_per_atom": 22.3, "density_g_per_cm3": 6.52, "formation_energy_eV_per_atom": -3.309, "band_gap_eV": 2.43, "least_direct_gap_eV": 2.57, "magnetic_order": "none"}, "measured": ["Measured at an unlisted temperature: a = 4.123 Å and c = 13.096 Å (Weber and Schleid, Zeitschrift für anorganische und allgemeine Chemie 625, 1833, 1999; COD 1522145). The relaxed volume is 0.1% larger. In the measured cell, the relaxed fractional coordinates put every atom within 0.02 Å of its measured place."], "notes_on_the_results": {"notes": ["Relaxed La₂O₂Te: space group I4/mmm, 5 atoms in the primitive cell, 22.30 Å³ per atom, 6.52 g/cm³", "Neighbours: La has 4 O at 2.38 Å and 4 Te at 3.59 Å [LaO₄Te₄ square antiprism]. O has 4 La at 2.38 Å. Te has 8 La at 3.59 Å. The shortest La–La distance is 3.76 Å.", "Formation energy: −3.309 eV per atom, from double hcp La (space group P6_3/mmc), O₂ molecules and trigonal Te (space group P3_121).", "Magnetism: no moments survive from a start with parallel spins.", "Band gap (SCAN): 2.43 eV, indirect, from a point near k = (0.3, 0, 0) to the zone-boundary point k = (0, 0, 1). The least direct gap is 2.57 eV, at Γ. Spin–orbit coupling, which is left out, may narrow this gap. In our tests on 257 tellurides, pooled over methods from PBE and r²SCAN to hybrids and G₀W₀, it took 0.2 eV off the gap in the median, and up to 0.6. Here k is in the reciprocal axes of the conventional cell."]}, "run_times": {"this_calculation": ["VASP, SCAN single point, 2 runs (5 atoms): 94 s (200 k-points) and 97 s (75 k-points, spin-polarised, light settings) on 4 vCPUs (AMD EPYC).", "The learned potential PET-OMat, finite-difference Hessian to precondition DFT's relaxation (5 atoms): 13 s on 4 vCPUs (Intel Xeon).", "VASP, SCAN relaxation (5 atoms, 75 k-points, 4 steps): 3.6 min on 4 vCPUs (AMD EPYC).", "VASP, SCAN single point with band energies (5 atoms, 100 k-points, bands at 97 k-points): 5.4 min on 4 vCPUs (AMD EPYC).", "Together these used 49 vCPU-minutes."]}}